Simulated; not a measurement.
{"formula": "CaNbO3", "space_group": "Pnma", "property": "orbital make-up of the electronic states", "method": {"name": "r²SCAN, with Löwdin's projections of the states", "program": "our DFT code", "known_error": "In our tests on 61 crystals, our DFT code and VASP agreed within 0.05 eV on a centre and 1 point on a share nine times in ten, but another choice of orbitals often changes a share by 10 to 60% of itself, and typically moves a centre by 0.1 eV, or by 0.3 for an early metal's d and 0.7 for a metal's p."}, "notes": ["Our DFT code projects the states on free atoms' orbitals, made orthogonal by Löwdin's method, and our own script averages over energy, so counts and shares are approximate.", "A shell's centre is the mean energy of the middle 80% of its filled states, over all its element's atoms, and its marks are the means around their 10% and 90% points. Its count includes its share of the bonds, so a formally empty shell has one too.", "What a shell has below the lowest energy that is counted, as in the 2s bands of N, O and F, is left out, so its count can be short.", "Energies are from the Fermi level, and states are counted down to −12 eV. A shell may have gaps between its marks, so its centre is a mean and needn't be a level. Weight in a distant band can pull a mark far out, and the centre too.", "Densities of states are of both spins, and are converged to about 5%, except beside narrow peaks and in dips. Those at the Fermi level are averaged over about 0.1 eV, so beside a steep edge they take in its tail.", "The rest of the states lies in shells that aren't named, such as most elements' outer s, or in no orbital, as between the atoms. Most metals' empty p shells aren't projected on, so their neighbours' counts and shares take in part of that weight.", "The empty d shell of Ca is projected on for the shares, and not for the counts.", "The d shell of Ca is wide enough to take in part of the neighbours' states, so its weight at the Fermi level can be too high."], "values": {"filled_shells": {"Nb 4d": {"electrons_per_atom": 3.0, "centre_eV": -5.55, "lower_mark_eV": -8.4, "upper_mark_eV": -0.2}, "O 2p": {"electrons_per_atom": 5.0, "centre_eV": -6.2, "lower_mark_eV": -8.1, "upper_mark_eV": -4.8}}, "states_at_the_fermi_level_per_eV_per_atom": 0.33, "mean_states_per_eV_per_atom_in_ranges_from_the_fermi_level": {"−1.5 to 0 eV": 0.13, "−0.3 to 0 eV": 0.3, "0 to 0.3 eV": 0.35, "0 to 1.5 eV": 0.56}, "shares_at_the_fermi_level_percent": {"Nb 4d": 80, "O 2p": 13, "Ca 3d": 4, "the rest": 2}, "states_at_the_fermi_level_per_eV_per_atom_of_its_element": {"Ca 3d": 0.067, "Nb 4d": 1.34, "O 2p": 0.075}}, "structure": {"cell": {"a": 5.654, "b": 7.871, "c": 5.494}, "sites": [["Ca", "4c", 0.0516, 0.25, 0.4904], ["Nb", "4a", 0, 0, 0], ["O", "4c", 0.4748, 0.25, 0.5842], ["O", "8d", 0.2043, 0.5445, 0.6999]], "relaxed_in": "r²SCAN", "starting_structure": "a calculated one from the Materials Project"}, "ground_state": {"method": "r²SCAN", "program": "our DFT code", "energy_above_hull_meV_per_atom": 62, "magnetic_order": "none"}, "notes_on_the_results": {"notes": ["Within 1.5 eV of the Fermi level the density of states, per eV and atom and averaged over about 0.1 eV, is highest (0.79) at +1.25 eV. Unaveraged, it is under 0.002, as in a gap or a very light band, from about −4.52 to −1.02 eV."]}, "run_times": {"this_property": ["Our DFT code, r²SCAN single point with density of states, 2 runs (20 atoms, 245 k-points, 1,296-point k-mesh for the density of states): 50 to 51 s each on 16 vCPUs.", "Of these, the runs added for the analysis of the shells used 13 vCPU-minutes.", "Of these, the runs added for the analysis of the Fermi level used 14 vCPU-minutes."]}}